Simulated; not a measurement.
{"formula": "NaLi2CeBi2", "space_group": "P-3m1", "property": "magnetic ground state among collinear orders", "method": {"name": "r²SCAN+rVV10", "program": "dft", "known_error": "On compounds of Ce, Yb and the actinides in our tests, it told rightly whether a magnet has a net moment or is an antiferromagnet in 29 of 41, and gave moments to 30 of 43 that have no magnetic order. Its competing phases and elements may have used any of our builds. Put on one zero, their energies agreed within 0.13 meV per atom in nine of ten, but about one magnetic run in fifty ended in another state."}, "notes": ["The moments are spins alone, and a site's is that within a sphere whose radius is about 0.4 of its atom's shortest bond.", "The values with spin–orbit coupling rest on a further run, with no atom moved and the spins started along c. All the others leave it out. A small change in Ce's spin doesn't show that the coupling matters little.", "r²SCAN leaves the 4f electron of trivalent Ce at the Fermi level, which can make an insulator a metal. A partly filled 4f shell has several states in r²SCAN, and a calculation can end in one that is up to 0.1 eV per atom above the lowest.", "The ground state's two gaps alone don't show whether spin–orbit coupling has inverted the bands.", "In our tests on intermetallic compounds and pnictides of trivalent Ce, HSE06 narrowed the gap in over a third, and widened it in most others. So the gap in r²SCAN+rVV10 can be too wide as well as too narrow.", "With spin–orbit coupling a gap in r²SCAN+rVV10 is usually too narrow, unless the bands are inverted, so it needn't be nearer the real one than the gap without.", "The nearest spins form triangles, whose three spins can't all be opposed. So a non-collinear order, which this search leaves out, may be lower.", "The moment on Ce is the spin alone, without the orbital moment, which opposes the spin and is usually larger."], "caution": "Some of these results are doubtful; see the notes after them.", "structure": {"cell": {"a": 4.781, "c": 7.652}, "sites": [["Na", "1a", 0, 0, 0], ["Li", "2d", "1/3", "2/3", 0.1565], ["Ce", "1b", 0, 0, 0.5], ["Bi", "2d", "1/3", "2/3", 0.7463]], "relaxed_in": "r²SCAN+rVV10", "starting_structure": "a calculated one, made by putting other elements into a structure from the Materials Project or the Crystallography Open Database and relaxing it with the learned potential PET-OMat"}, "values": {"magnetic_order": "antiferromagnetic", "kind_of_order_is_decided_in_this_method": true, "net_moment_μB_per_formula_unit": 0.0, "site_moments_μB": {"Ce": [1.08, -1.08]}, "with_spin_orbit": {"sizes_of_spin_moments_μB": {"Ce": 1.08}}, "without_it_on_the_same_k_points": {"sizes_of_spin_moments_μB": {"Ce": 1.08}}, "list_of_orders": [{"order": "the ground state's order (spins opposed in 2/3 of the Ce–Ce pairs at 4.78 Å and none at 7.65 Å)", "energy_meV_per_magnetic_atom": -3.7}, {"order": "spins opposed in 2/3 of the Ce–Ce pairs at 4.78 Å and all at 7.65 Å", "energy_meV_per_magnetic_atom": -3.4}, {"order": "spins opposed in none of the Ce–Ce pairs at 4.78 Å and all at 7.65 Å", "energy_meV_per_magnetic_atom": -1.7}, {"order": "parallel spins", "energy_meV_per_magnetic_atom": 0}]}, "ground_state": {"method": "r²SCAN+rVV10", "program": "dft", "energy_above_hull_meV_per_atom": 0}, "notes_on_the_results": {"notes": ["By their coarse meshes of k-points, the list's energies can be several meV off.", "Spins are opposed in 2/3 of the Ce–Ce pairs at 4.78 Å. The spins form alternating (100) layers, 4.1 Å apart.", "This is the lowest state found from five collinear starts. The list's distances and energies, per Ce, are from rougher runs with fewer k-points, on the structure relaxed from parallel spins. With the full k-points, and relaxed only where that promised a gain, this state lies 3.7 meV per Ce below parallel spins. Relaxing this order promised next to no gain, so its structure is the one to which the parallel start relaxed. The list leaves out the state without moments, which lies at +657."]}}